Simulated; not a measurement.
{"series": "A free film of α-PbO₂-type (Pbcn) GeO2 with (110) faces, 4 layers of cations thick, at its crystal's own lattice, with both faces ended alike", "what_changes": "the ending", "about": "These values are gathered from the members' own records, and the series may have further members that aren't given here. A pair of members is compared in the methods that have both. The methods disagree on it if two put it in opposite orders, each by more than any stated margin, and it's otherwise too close to tell if one is within that margin. Signs are counted likewise. A percentage is null where the mean size is within the margin. Agreement between methods doesn't show that they're right.", "quantities": [{"quantity": "the film's gap, in eV", "methods_and_checks": [{"for": ["bare"], "about": "Single points, in VASP unless another code is named, on r²SCAN+rVV10 structures that the learned potential PET-MAD searched, at 0 K with static nuclei. One-shot HSE06 is HSE06's energy and levels on r²SCAN+rVV10's orbitals, without self-consistency. The crystals' ionisation energies in HSE06, one-shot or self-consistent, against 9 from photoemission on oxides and GaN: 7% off on average (our mark is 10%), and 3 are too large in size; the changes between them are 71% off (mark 50%), and 24 of 27 go the right way. This missed our marks. A search with twice the effort, from another seed, found a lower form, by over 0.02 J/m², in 0 of 40 bare films that keep their phase. The largest gain was 0.00 J/m², or 0% of their mean surface energy. The records give the forms so found, but a film with no such start may have missed as much. One-shot gaps are wider than self-consistent ones by 10% in TiO2, 32% in CeO2, and within 5% of them in our other compounds that had both."}, {"for": ["2 × (H2O taken up) on each face", "3 × (H2O taken up) on each face", "2 × (HF taken up) on each face"], "about": "Single points, in VASP unless another code is named, on r²SCAN+rVV10 structures that the learned potential PET-MAD searched, at 0 K with static nuclei. One-shot HSE06 is HSE06's energy and levels on r²SCAN+rVV10's orbitals, without self-consistency. The crystals' ionisation energies in HSE06, one-shot or self-consistent, against 9 from photoemission on oxides and GaN: 7% off on average (our mark is 10%), and 3 are too large in size; the changes between them are 71% off (mark 50%), and 24 of 27 go the right way. This missed our marks. A search with twice the effort, from another seed, found a lower form, by over 0.02 J/m², in 3 of 34 films with an ending or moved ions that keep their phase. The largest gain was 0.09 J/m², or 8% of their mean surface energy. The records give the forms so found, but a film with no such start may have missed as much. With hydrogen on the faces, the levels depend on which of several nearly tied arrangements is lowest. In 33 of our first 94 watered films with several forms, those within 0.1 eV of each other differed by over 0.5 eV in the vacuum's step, and by up to 1.9 eV, or 30% of an ionisation energy. One-shot gaps are wider than self-consistent ones by 10% in TiO2, 32% in CeO2, and within 5% of them in our other compounds that had both."}], "members": [{"member": "bare", "r²SCAN+rVV10": 2.41, "one-shot HSE06": 3.63}, {"member": "2 × (H2O taken up) on each face", "r²SCAN+rVV10": 3.35, "one-shot HSE06": 4.53}, {"member": "3 × (H2O taken up) on each face", "note": "Some of its molecules are on no cation, and its levels depend on how those are turned, so they aren't compared."}, {"member": "2 × (HF taken up) on each face", "r²SCAN+rVV10": 3.36, "one-shot HSE06": 4.54}], "agreement": {"margin": 0.05, "one-shot HSE06 against r²SCAN+rVV10": {"on_each_member's_sign": {"agree": 3, "disagree": 0}, "on_each_pair's_order": {"agree": 2, "disagree": 0, "too_close_to_tell": 1}, "mean_difference": 1.19, "mean_absolute_difference_as_percent_of_the_mean_size": 39.3, "mean_absolute_difference_in_changes_between_members_as_percent_of_their_mean_size": 4.2}}}, {"quantity": "the crystal's ionisation energy through the film's faces, as their mean, in eV", "methods_and_checks": [{"for": ["bare"], "about": "Single points, in VASP unless another code is named, on r²SCAN+rVV10 structures that the learned potential PET-MAD searched, at 0 K with static nuclei. One-shot HSE06 is HSE06's energy and levels on r²SCAN+rVV10's orbitals, without self-consistency. The crystals' ionisation energies in HSE06, one-shot or self-consistent, against 9 from photoemission on oxides and GaN: 7% off on average (our mark is 10%), and 3 are too large in size; the changes between them are 71% off (mark 50%), and 24 of 27 go the right way. This missed our marks. A search with twice the effort, from another seed, found a lower form, by over 0.02 J/m², in 0 of 40 bare films that keep their phase. The largest gain was 0.00 J/m², or 0% of their mean surface energy. The records give the forms so found, but a film with no such start may have missed as much. One-shot gaps are wider than self-consistent ones by 10% in TiO2, 32% in CeO2, and within 5% of them in our other compounds that had both."}, {"for": ["2 × (H2O taken up) on each face", "3 × (H2O taken up) on each face", "2 × (HF taken up) on each face"], "about": "Single points, in VASP unless another code is named, on r²SCAN+rVV10 structures that the learned potential PET-MAD searched, at 0 K with static nuclei. One-shot HSE06 is HSE06's energy and levels on r²SCAN+rVV10's orbitals, without self-consistency. The crystals' ionisation energies in HSE06, one-shot or self-consistent, against 9 from photoemission on oxides and GaN: 7% off on average (our mark is 10%), and 3 are too large in size; the changes between them are 71% off (mark 50%), and 24 of 27 go the right way. This missed our marks. A search with twice the effort, from another seed, found a lower form, by over 0.02 J/m², in 3 of 34 films with an ending or moved ions that keep their phase. The largest gain was 0.09 J/m², or 8% of their mean surface energy. The records give the forms so found, but a film with no such start may have missed as much. With hydrogen on the faces, the levels depend on which of several nearly tied arrangements is lowest. In 33 of our first 94 watered films with several forms, those within 0.1 eV of each other differed by over 0.5 eV in the vacuum's step, and by up to 1.9 eV, or 30% of an ionisation energy. One-shot gaps are wider than self-consistent ones by 10% in TiO2, 32% in CeO2, and within 5% of them in our other compounds that had both."}], "members": [{"member": "bare", "r²SCAN+rVV10": 8.3, "one-shot HSE06": 9.15}, {"member": "2 × (H2O taken up) on each face", "r²SCAN+rVV10": 7.77, "one-shot HSE06": 8.61}, {"member": "3 × (H2O taken up) on each face", "note": "Some of its molecules are on no cation, and its levels depend on how those are turned, so they aren't compared."}, {"member": "2 × (HF taken up) on each face", "r²SCAN+rVV10": 8.6, "one-shot HSE06": 9.44}], "agreement": {"margin": 0.05, "one-shot HSE06 against r²SCAN+rVV10": {"on_each_member's_sign": {"agree": 3, "disagree": 0}, "on_each_pair's_order": {"agree": 3, "disagree": 0}, "mean_difference": 0.843, "mean_absolute_difference_as_percent_of_the_mean_size": 10.3, "mean_absolute_difference_in_changes_between_members_as_percent_of_their_mean_size": 1.2}}}, {"quantity": "the mean surface stress, in N/m", "methods_and_checks": [{"for": ["bare"], "about": "Single points, in VASP unless another code is named, on r²SCAN+rVV10 structures that the learned potential PET-MAD searched, at 0 K with static nuclei. One-shot HSE06 is HSE06's energy and levels on r²SCAN+rVV10's orbitals, without self-consistency. It hasn't been checked against measurements. A search with twice the effort, from another seed, found a lower form, by over 0.02 J/m², in 0 of 40 bare films that keep their phase. The largest gain was 0.00 J/m², or 0% of their mean surface energy. The records give the forms so found, but a film with no such start may have missed as much."}, {"for": ["2 × (H2O taken up) on each face", "3 × (H2O taken up) on each face", "2 × (HF taken up) on each face"], "about": "Single points, in VASP unless another code is named, on r²SCAN+rVV10 structures that the learned potential PET-MAD searched, at 0 K with static nuclei. One-shot HSE06 is HSE06's energy and levels on r²SCAN+rVV10's orbitals, without self-consistency. It hasn't been checked against measurements. A search with twice the effort, from another seed, found a lower form, by over 0.02 J/m², in 3 of 34 films with an ending or moved ions that keep their phase. The largest gain was 0.09 J/m², or 8% of their mean surface energy. The records give the forms so found, but a film with no such start may have missed as much."}], "members": [{"member": "bare", "r²SCAN+rVV10": -2.44}, {"member": "2 × (H2O taken up) on each face", "r²SCAN+rVV10": -0.6}, {"member": "3 × (H2O taken up) on each face", "note": "Some of its molecules are on no cation, and its levels depend on how those are turned, so they aren't compared.", "r²SCAN+rVV10": -0.89}, {"member": "2 × (HF taken up) on each face", "r²SCAN+rVV10": -0.8}]}, {"quantity": "the mean surface energy of its two faces, against free H2O at 0 K, in J/m²", "methods_and_checks": ["Single points, in VASP unless another code is named, on r²SCAN+rVV10 structures that the learned potential PET-MAD searched, at 0 K with static nuclei. One-shot HSE06 is HSE06's energy and levels on r²SCAN+rVV10's orbitals, without self-consistency. r²SCAN+rVV10's adsorption energies of water, with no vibrations, against 10 heats measured on oxides' powders: 39% off on average (our mark is 25%), and 10 are too large in size; the changes between them are 59% off (mark 50%), and 26 of 33 go the right way. This missed our marks. r²SCAN+rVV10's adsorption energies of water and ammonia, with no vibrations, against 6 from thermal desorption off single faces of TiO2 and MgO: 24% off on average (our mark is 25%), and 5 are too large in size; the changes between them are 40% off (mark 50%), and 6 of 6 go the right way. This met our marks. r²SCAN+rVV10's surface energies with water, against 7 measured on powders: 62% off on average (our mark is 25%), and 0 are too large in size; the changes between them are 92% off (mark 50%), and 13 of 17 go the right way. This missed our marks. A search with twice the effort, from another seed, found a lower form, by over 0.02 J/m², in 3 of 34 films with an ending or moved ions that keep their phase. The largest gain was 0.09 J/m², or 8% of their mean surface energy. The records give the forms so found, but a film with no such start may have missed as much."], "members": [{"member": "2 × (H2O taken up) on each face", "r²SCAN+rVV10": -0.325, "r²SCAN": -0.426, "PBEsol": -0.548, "LDA": -0.736, "one-shot HSE06": -0.372}, {"member": "3 × (H2O taken up) on each face", "note": "Some of its molecules are on no cation, and its levels depend on how those are turned, so they aren't compared.", "r²SCAN+rVV10": -0.623, "r²SCAN": -0.665, "PBEsol": -0.785, "LDA": -1.118, "one-shot HSE06": -0.545}], "agreement": {"margin": 0.02, "all methods": {"on_each_member's_sign": {"agree": 2, "disagree": 0}, "on_each_pair's_order": {"agree": 1, "disagree": 0}}, "r²SCAN against r²SCAN+rVV10": {"on_each_member's_sign": {"agree": 2, "disagree": 0}, "on_each_pair's_order": {"agree": 1, "disagree": 0}, "mean_difference": -0.0715, "mean_absolute_difference_as_percent_of_the_mean_size": 15.1, "mean_absolute_difference_in_changes_between_members_as_percent_of_their_mean_size": 19.8}, "PBEsol against r²SCAN+rVV10": {"on_each_member's_sign": {"agree": 2, "disagree": 0}, "on_each_pair's_order": {"agree": 1, "disagree": 0}, "mean_difference": -0.193, "mean_absolute_difference_as_percent_of_the_mean_size": 40.6, "mean_absolute_difference_in_changes_between_members_as_percent_of_their_mean_size": 20.5}, "LDA against r²SCAN+rVV10": {"on_each_member's_sign": {"agree": 2, "disagree": 0}, "on_each_pair's_order": {"agree": 1, "disagree": 0}, "mean_difference": -0.453, "mean_absolute_difference_as_percent_of_the_mean_size": 95.6, "mean_absolute_difference_in_changes_between_members_as_percent_of_their_mean_size": 28.2}, "one-shot HSE06 against r²SCAN+rVV10": {"on_each_member's_sign": {"agree": 2, "disagree": 0}, "on_each_pair's_order": {"agree": 1, "disagree": 0}, "mean_difference": 0.0155, "mean_absolute_difference_as_percent_of_the_mean_size": 13.2, "mean_absolute_difference_in_changes_between_members_as_percent_of_their_mean_size": 41.9}}}, {"quantity": "the film's energy over the compound's usual crystal, against free H2O at 0 K, in meV per cation", "methods_and_checks": ["Single points, in VASP unless another code is named, on r²SCAN+rVV10 structures that the learned potential PET-MAD searched, at 0 K with static nuclei. One-shot HSE06 is HSE06's energy and levels on r²SCAN+rVV10's orbitals, without self-consistency. r²SCAN+rVV10's adsorption energies of water, with no vibrations, against 10 heats measured on oxides' powders: 39% off on average (our mark is 25%), and 10 are too large in size; the changes between them are 59% off (mark 50%), and 26 of 33 go the right way. This missed our marks. r²SCAN+rVV10's adsorption energies of water and ammonia, with no vibrations, against 6 from thermal desorption off single faces of TiO2 and MgO: 24% off on average (our mark is 25%), and 5 are too large in size; the changes between them are 40% off (mark 50%), and 6 of 6 go the right way. This met our marks. r²SCAN+rVV10's surface energies with water, against 7 measured on powders: 62% off on average (our mark is 25%), and 0 are too large in size; the changes between them are 92% off (mark 50%), and 13 of 17 go the right way. This missed our marks. A search with twice the effort, from another seed, found a lower form, by over 0.02 J/m², in 3 of 34 films with an ending or moved ions that keep their phase. The largest gain was 0.09 J/m², or 8% of their mean surface energy. The records give the forms so found, but a film with no such start may have missed as much."], "members": [{"member": "2 × (H2O taken up) on each face", "r²SCAN+rVV10": 16.8, "r²SCAN": 0.1, "PBEsol": -41.7, "LDA": -96.4, "one-shot HSE06": 20.2}, {"member": "3 × (H2O taken up) on each face", "note": "Some of its molecules are on no cation, and its levels depend on how those are turned, so they aren't compared.", "r²SCAN+rVV10": -59.0, "r²SCAN": -60.7, "PBEsol": -102.2, "LDA": -193.7, "one-shot HSE06": -23.9}], "agreement": {"margin": 3.0, "all methods": {"on_each_member's_sign": {"agree": 1, "disagree": 1}, "on_each_pair's_order": {"agree": 1, "disagree": 0}}, "r²SCAN against r²SCAN+rVV10": {"on_each_member's_sign": {"agree": 1, "disagree": 0, "too_close_to_tell": 1}, "on_each_pair's_order": {"agree": 1, "disagree": 0}, "mean_difference": -9.2, "mean_absolute_difference_as_percent_of_the_mean_size": 24.3, "mean_absolute_difference_in_changes_between_members_as_percent_of_their_mean_size": 19.8}, "PBEsol against r²SCAN+rVV10": {"on_each_member's_sign": {"agree": 1, "disagree": 1}, "on_each_pair's_order": {"agree": 1, "disagree": 0}, "mean_difference": -50.9, "mean_absolute_difference_as_percent_of_the_mean_size": 134.2, "mean_absolute_difference_in_changes_between_members_as_percent_of_their_mean_size": 20.2}, "LDA against r²SCAN+rVV10": {"on_each_member's_sign": {"agree": 1, "disagree": 1}, "on_each_pair's_order": {"agree": 1, "disagree": 0}, "mean_difference": -124.0, "mean_absolute_difference_as_percent_of_the_mean_size": 327.0, "mean_absolute_difference_in_changes_between_members_as_percent_of_their_mean_size": 28.4}, "one-shot HSE06 against r²SCAN+rVV10": {"on_each_member's_sign": {"agree": 2, "disagree": 0}, "on_each_pair's_order": {"agree": 1, "disagree": 0}, "mean_difference": 19.2, "mean_absolute_difference_as_percent_of_the_mean_size": 50.8, "mean_absolute_difference_in_changes_between_members_as_percent_of_their_mean_size": 41.8}}}, {"quantity": "the energy of the change from the bare film, against free H2O at 0 K, in eV for each (H2O taken up)", "methods_and_checks": ["Single points, in VASP unless another code is named, on r²SCAN+rVV10 structures that the learned potential PET-MAD searched, at 0 K with static nuclei. One-shot HSE06 is HSE06's energy and levels on r²SCAN+rVV10's orbitals, without self-consistency. r²SCAN+rVV10's adsorption energies of water, with no vibrations, against 10 heats measured on oxides' powders: 39% off on average (our mark is 25%), and 10 are too large in size; the changes between them are 59% off (mark 50%), and 26 of 33 go the right way. This missed our marks. r²SCAN+rVV10's adsorption energies of water and ammonia, with no vibrations, against 6 from thermal desorption off single faces of TiO2 and MgO: 24% off on average (our mark is 25%), and 5 are too large in size; the changes between them are 40% off (mark 50%), and 6 of 6 go the right way. This met our marks. r²SCAN+rVV10's surface energies with water, against 7 measured on powders: 62% off on average (our mark is 25%), and 0 are too large in size; the changes between them are 92% off (mark 50%), and 13 of 17 go the right way. This missed our marks. A search with twice the effort, from another seed, found a lower form, by over 0.02 J/m², in 3 of 34 films with an ending or moved ions that keep their phase. The largest gain was 0.09 J/m², or 8% of their mean surface energy. The records give the forms so found, but a film with no such start may have missed as much."], "members": [{"member": "2 × (H2O taken up) on each face", "r²SCAN+rVV10": -2.07, "r²SCAN": -1.905, "PBEsol": -1.88, "LDA": -2.316, "one-shot HSE06": -1.698}, {"member": "3 × (H2O taken up) on each face", "note": "Some of its molecules are on no cation, and its levels depend on how those are turned, so they aren't compared.", "r²SCAN+rVV10": -1.582, "r²SCAN": -1.432, "PBEsol": -1.415, "LDA": -1.803, "one-shot HSE06": -1.25}], "agreement": {"margin": 0.03, "all methods": {"on_each_member's_sign": {"agree": 2, "disagree": 0}, "on_each_pair's_order": {"agree": 1, "disagree": 0}}, "r²SCAN against r²SCAN+rVV10": {"on_each_member's_sign": {"agree": 2, "disagree": 0}, "on_each_pair's_order": {"agree": 1, "disagree": 0}, "mean_difference": 0.157, "mean_absolute_difference_as_percent_of_the_mean_size": 8.6, "mean_absolute_difference_in_changes_between_members_as_percent_of_their_mean_size": 3.1}, "PBEsol against r²SCAN+rVV10": {"on_each_member's_sign": {"agree": 2, "disagree": 0}, "on_each_pair's_order": {"agree": 1, "disagree": 0}, "mean_difference": 0.178, "mean_absolute_difference_as_percent_of_the_mean_size": 9.8, "mean_absolute_difference_in_changes_between_members_as_percent_of_their_mean_size": 4.7}, "LDA against r²SCAN+rVV10": {"on_each_member's_sign": {"agree": 2, "disagree": 0}, "on_each_pair's_order": {"agree": 1, "disagree": 0}, "mean_difference": -0.233, "mean_absolute_difference_as_percent_of_the_mean_size": 12.8, "mean_absolute_difference_in_changes_between_members_as_percent_of_their_mean_size": 5.1}, "one-shot HSE06 against r²SCAN+rVV10": {"on_each_member's_sign": {"agree": 2, "disagree": 0}, "on_each_pair's_order": {"agree": 1, "disagree": 0}, "mean_difference": 0.352, "mean_absolute_difference_as_percent_of_the_mean_size": 19.3, "mean_absolute_difference_in_changes_between_members_as_percent_of_their_mean_size": 8.2}}}]}